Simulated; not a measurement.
{"formula": "YOF", "space_group": "Pnma", "property": "point defect", "of": {"defect": "O on F's site"}, "method": {"name": "HSE06 supercell at one k-point, with the atoms held where r²SCAN left them after a search in PBEsol, and corrected for its size", "program": "VASP 6.6.1, with our DFT code for the band gap and the permittivities, and pydefect 0.10.1 for the correction"}, "notes": ["Charges from +1 to −1 were calculated, in a supercell of 96 atoms whose images lie 11.0 Å apart. There, at one mean-value k-point, away from Γ, VASP relaxed ten defect structures with PBEsol, and then, with r²SCAN, the best at each charge that the defect held. A relaxation stops, often at its first step in the second functional, once it is predicted to gain under 4 meV more in the first or 8 meV in the second, and that gain is counted. One that runs out of steps may have up to 50 meV left. The size correction (after Kumagai and Oba) uses a static permittivity of 8.4 to 13.8 by axis.", "Only the nearest neighbours are listed, so longer bonds may be left out.", "The remaining notes are on the crystal's structure and ground state.", "The gap in r²SCAN is typically 20 to 30% too narrow, by our tests."], "caution": "Some of these results are doubtful; see the notes after them.", "structure": {"cell": {"a": 10.961, "b": 3.697, "c": 4.064}, "sites": [["Y", "4c", 0.1014, 0.25, 0.2467], ["O", "4c", 0.0165, 0.25, 0.7449], ["F", "4c", 0.2736, 0.25, 0.5884]], "relaxed_in": "r²SCAN", "starting_structure": "a calculated one from the Alexandria database"}, "values": {"host_band_gap_eV": 6.66, "stable_charges": [0, -1], "transition_levels": [{"charges": "0/-1", "above_valence_band_eV": 1.36, "below_conduction_band_eV": 5.29}]}, "ground_state": {"method": "r²SCAN", "program": "our DFT code", "energy_above_hull_meV_per_atom": 19, "magnetic_order": "none"}, "notes_on_the_results": {"notes": ["VASP then ran HSE06 on two of the defect's structures and on the perfect cell, with the atoms held. Those are the states that were stable in r²SCAN or might become so, and the hybrid hasn't tested any other charge. The valence-band top is the perfect cell's highest level, moved by r²SCAN's step from its k-point to the true top, and the gap of 6.7 eV is HSE06's by our DFT code.", "As the Fermi level rises through the gap, the defect's charge goes from 0 to −1. (0/−1) lies 1.36 eV above the valence-band top and 5.29 eV below the conduction-band bottom. No positive state was found to be stable in the gap.", "Counting from the valence-band top, the study from r²SCAN's energies, in the same gap, has (0/−1) at 1.31 eV.", "At a charge of −1, it has 3 Y at 2.25 Å, 4 F at 2.82 to 2.94 Å and 1 O at 2.83 Å, where F had 3 Y at 2.34 to 2.39 Å, 1 O at 2.75 Å and 4 F at 2.80 Å. At a charge of 0, with one unpaired electron and 82% of the atoms' spin on one O, it has 3 Y at 2.36 to 2.41 Å, 2 O at 2.72 to 2.77 Å and 4 F at 2.81 to 2.87 Å, where F had 3 Y at 2.34 to 2.39 Å, 2 O at 2.75 to 2.89 Å and 4 F at 2.80 Å.", "HSE06 often makes so wide a gap too narrow, by a few tenths of an eV or, in the widest, by over 2 eV, so levels may lie further from one edge or both than is given, and one just inside the true gap may be missed.", "The remaining notes are on the crystal's structure and ground state.", "The crystal lies 19 meV per atom above another structure of this formula, a measured one (COD 2106385) in space group R-3m."], "on_the_method": {"known_error": "This sort of defect wasn't checked systematically, but donors' levels deeper than 0.1 eV were 0.3 eV from measured ones on average, and anion vacancies' 0.5 eV."}}, "run_times": {"this_property": ["Our DFT code, r²SCAN single point (12 atoms, 60 k-points): 7 s on 4 vCPUs (AMD EPYC).", "Our DFT code, HSE06 single point (12 atoms, 36 k-points): 25 s on 16 vCPUs (AMD EPYC).", "Our DFT code, r²SCAN single point with band energies (12 atoms, 120 k-points, bands at 4 k-points): 13 s on 4 vCPUs (AMD EPYC).", "Our DFT code, r²SCAN DFPT Γ-point phonons, permittivity and Born charges with their ground state (12 atoms, 60 k-points, further k-points of its own for the field's response): 19 s on 16 vCPUs (AMD EPYC).", "pydefect, finite-size charge corrections, 10 runs: 2 to 3 s each on 4 vCPUs, summing to 22 s.", "Its runs, timed or not, include those on the perfect crystal, and the semilocal search for the defect's structures."]}}